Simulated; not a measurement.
{"material": "amorphous Hf₅₀Al₂₉La₂₁ oxynitride with 11% N", "family": "amorphous high-κ oxides", "design": {"base": "Hf", "second": "La", "second_percent": 21, "third": "Al", "third_percent": 29, "fourth": null, "fourth_percent": 0, "nitrogen": 11}, "nominal_atomic_percent": {"Al": 10.91, "Hf": 18.81, "La": 7.9, "N": 6.86, "O": 55.53}, "method": "The learned potential PET-MAD-S 1.6 cooled 6 melts of about 101 atoms (starting temperature 4200 to 4500 K) at 93 to 99 K/ps, with its pressure corrected to DFT's, to 45% of their starting temperature, and then to 300 K in a few ps. r²SCAN+rVV10 then relaxed each glass's atoms and volume at 0 K. Springs kept the hot anions from pairing. So fast a quench leaves more disorder than a real glass has, and the composition may really crystallise or unmix. VASP then calculated the cells in r²SCAN+rVV10 at one k-point, without spin. A cell counts as relaxed if no force is over 0.15 eV/Å. A learned potential proposes how the ions follow a strain or a field, and directions in which it slides are pinned. That can leave one cell's modulus a fifth too high. The moduli are Voigt's averages, an upper bound. Neighbours are counted within 1.32 times the cation's usual distance to its three nearest anions, and their means are over the cations. The mean bond length averages each kind of bond's median. The formation energy is from the elements' crystals and molecules, whose runs had their own cutoff and k-meshes, with no correction. The electrons' responses are plain r²SCAN's. The spectrum is of independent electrons on a finer mesh, with the empty bands raised by HSE06's shift. Tauc's line is fitted where α is 30,000 to 200,000 per cm, and no gap is given where it ends well below the cells' lowest transitions. The index is at 633 nm, from ε∞ in a finite field, with that spectrum's dispersion.", "check_against_measurements": {"summary": "Against measurements on dense films and bulk glasses of oxides and oxynitrides, this method's mean error, and its root-mean-square error in a change, were: density 1% low and 5% (45 cases); Young's modulus 18% low and 21% (29 cases); index 1% high and 3% (34 cases); dielectric constant κ 3% low and 37% (76 cases); Tauc gap 13% low and 23% (31 cases, and 1 with no value). Over amorphous materials of all sorts, they were 1% high and 2% for 50 bond lengths, and 1% high and 13% for 53 coordination numbers. No formation energy or thermal conductivity was compared.", "properties": {"density": {"bar": "met", "least_change_taken_as_resolved": "12%"}, "Young's modulus": {"bar": "missed, with an error in a change of 21% (23% among films), against a bar of 11% and 64% for predicting no change", "least_change_taken_as_resolved": "26%"}, "refractive index": {"bar": "missed, with an error in a change of 4.1% among films, against a bar of 3.5% and 19% for predicting no change", "least_change_taken_as_resolved": "7%"}, "dielectric constant κ": {"bar": "missed, with an error in a change of 37% (45% among films), against a bar of 15% and 90% for predicting no change", "least_change_taken_as_resolved": "57%"}, "Tauc gap": {"bar": "missed, with an error in a change of 23%, against a bar of 9% and 39% for predicting no change", "least_change_taken_as_resolved": "26%"}, "mean bond length": {"bar": "missed, with an error in a change of 2.7% among films, against a bar of 2% and 22% for predicting no change", "least_change_taken_as_resolved": "4%"}, "mean coordination number": {"bar": "missed, with an error in a change of 13% (15% among films), against a bar of 10% and 69% for predicting no change", "least_change_taken_as_resolved": "17%"}}}, "density_g_per_cm3": {"mean": 7.24, "standard_error": 0.044, "cells": 6}, "youngs_modulus_gpa": {"mean": 128.08, "standard_error": 3.962, "cells": 6}, "refractive_index": {"mean": 2.051, "standard_error": 0.008, "cells": 4}, "static_dielectric_constant": {"mean": 19.057, "standard_error": 0.329, "cells": 4}, "tauc_gap_ev": {"mean": 4.277, "standard_error": 0.115, "cells": 4}, "mean_coordination": {"mean": 5.807, "standard_error": 0.043, "cells": 6}, "mean_bond_length_angstrom": {"mean": 2.158, "standard_error": 0.004, "cells": 6}, "formation_energy_ev_per_atom": {"mean": -3.362, "standard_error": 0.003, "cells": 6}, "reuss_lower_bound_on_youngs_modulus_gpa": 118.36, "neighbours": {"Al": {"N": {"number": 0.576, "median_distance_angstrom": 1.85}, "O": {"number": 3.712, "median_distance_angstrom": 1.792}}, "Hf": {"N": {"number": 0.886, "median_distance_angstrom": 2.126}, "O": {"number": 5.07, "median_distance_angstrom": 2.098}}, "La": {"N": {"number": 0.458, "median_distance_angstrom": 2.608}, "O": {"number": 7.083, "median_distance_angstrom": 2.537}}, "N": {"Al": {"number": 0.905, "median_distance_angstrom": 1.85}, "Hf": {"number": 2.405, "median_distance_angstrom": 2.126}, "La": {"number": 0.524, "median_distance_angstrom": 2.608}}, "O": {"Al": {"number": 0.729, "median_distance_angstrom": 1.792}, "Hf": {"number": 1.72, "median_distance_angstrom": 2.098}, "La": {"number": 1.012, "median_distance_angstrom": 2.537}}}, "spectrum": {"note": "Near and below the gap it includes the defect states that so fast a quench leaves.", "photon_energy_ev": [3.3, 3.8, 4.3, 4.8, 5.3, 5.8, 6.3, 6.8, 7.3], "epsilon_2": [0.0, 0.0, 0.004, 0.206, 0.695, 1.231, 1.979, 2.894, 3.78]}, "notes_on_the_results": {"remarks": ["HSE06's highest filled and lowest empty levels at Γ, which may be a defect's, lie 4.40, 4.26, 4.51, 4.59 eV apart in the cells. It puts the six levels on each side of the gap 1.02 eV further apart, on average, than r²SCAN does.", "Tauc's line is fitted to the cells' mean r²SCAN spectrum of independent electrons, raised by that much, where α is 30,000 to 200,000 cm⁻¹. α first reaches 10,000 cm⁻¹ at 4.65 eV and 100,000 cm⁻¹ at 5.55 eV.", "The cells' own indices are 2.042, 2.074, 2.040, 2.048, and those cells' mean density is 7.240 g/cm³."]}, "run_times": ["melt and quench on the learned potential PET-MAD-S 1.6 (with VASP's single points, to correct its pressure), 6 runs (101 atoms): 3,964 to 4,861 s each on 4 vCPUs (AMD EPYC, Intel Xeon).", "r²SCAN+rVV10 relaxation in VASP, 6 runs (101 atoms): 331 to 959 s each on 16 vCPUs (AMD EPYC, Intel Xeon).", "r²SCAN response to a field in VASP, 4 runs (101 atoms): 1,119 to 2,871 s each on 16 vCPUs (AMD EPYC, Intel Xeon).", "r²SCAN+rVV10 force constants in VASP, 4 runs (101 atoms): 539 to 1,610 s each on 16 vCPUs (AMD EPYC).", "r²SCAN+rVV10 elastic constants in VASP, 6 runs (101 atoms): 1,053 to 2,061 s each on 16 vCPUs (AMD EPYC, Intel Xeon).", "HSE06 levels in VASP, 4 runs (101 atoms): 282 to 445 s each on 16 vCPUs (AMD EPYC).", "r²SCAN optical spectrum in VASP, 4 runs (101 atoms): 368 to 1,267 s each on 16 vCPUs (AMD EPYC, Intel Xeon)."]}